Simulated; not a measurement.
{"formula": "HfAg4", "space_group": "I4/m", "property": "optical response and colour of a metal", "method": {"name": "r²SCAN", "program": "dft", "known_error": "In our tests on 21 metals, its reflectance near 633 nm missed the measured one by 4 percentage points in the median, but by 19 to 28 in copper, TiN and AuAl₂, and in an earlier test by 38 in VN."}, "notes": ["The spectrum is that of independent particles, without local fields or spin–orbit coupling. The free electrons' damping isn't calculated, but taken as 0.1 eV. The transitions between bands are smeared by 0.1 eV, and their lifetimes, which would smooth peaks and dips, are left out.", "A reflectance is a flat surface's at normal incidence, and the colour is that of its mirror reflection in daylight. They and ε are means over polarisations. The film is free-standing and has that mean ε, and the sunlight is AM1.5G. The sphere is far smaller than the wavelength, and a value for a range is a mean over photon energy.", "r²SCAN puts the filled d bands of Ag too high, so any transitions from them begin too low, in a true metal by some tenths of an eV.", "The lowest plasmon is taken as the first energy at which ε₁ rises through zero with an ε₂ under 2, or under 5 if that zero is sharp. The strongest peak of energy loss can lie far higher. Over 8 eV ε₁ often grazes zero, so the plasmon can be many eV wide, and another zero could have counted. Its energy hasn't been tested against measurement."], "structure": {"cell": {"a": 6.671, "c": 3.98}, "sites": [["Hf", "2a", 0, 0, 0], ["Ag", "8h", 0.201, 0.3962, 0]], "relaxed_in": "r²SCAN", "starting_structure": "a calculated one from the Alexandria database"}, "values": {"unscreened_plasma_energy_of_free_electrons_eV": 3.56, "least_unscreened_plasma_energy_over_polarisations_eV": 3.26, "polarisation_of_plasmon_and_onset": "along c", "lowest_plasmon_eV": 9.97, "interband_onset_eV": null, "reflectance_percent": {"450 nm": 52, "550 nm": 55, "633 nm": 62, "650 nm": 62}, "permittivity_at_633_nm": {"ε1": -6.3, "ε2": 23}, "interband_ε2": {"0.5 eV": 18, "0.75 eV": 22, "1 eV": 20, "1.25 eV": 43, "1.5 eV": 43, "2 eV": 22, "3 eV": 12, "5 eV": 8.0}, "plasmonic_quality_−ε1/ε2_at_633_nm": 0.27, "colour_CIELAB": {"L*": 80, "a*": 3, "b*": 5, "C*": 6}, "sunlight_absorbed_by_an_opaque_piece_percent": 42, "daylight_through_a_10_nm_film_percent": 24, "width_of_hyperbolic_range_eV": 0.0, "absorption_of_a_small_sphere_in_water_um2_per_um3": {"400 to 700 nm": 17, "700 to 1350 nm": 3.2}, "mean_interband_ε2_from_800_to_2500_nm": 30}, "ground_state": {"method": "r²SCAN", "program": "dft", "energy_above_hull_meV_per_atom": 57, "magnetic_order": "none"}, "notes_on_the_results": {"notes": ["The free electrons' plasma energy is 3.56 eV (3.3 across c and 4.1 along c). The plasmon is given for light polarised along c, where the crystal conducts best. That polarisation's ε₁ first rises through zero at 0.63 eV, but with an ε₂ of 19 that is too damped to count as a plasmon. The lowest zero that is sharp, or has little loss, is the plasmon at 9.97 eV.", "Up to 8 eV, the mean ε₂ of the transitions between bands has local peaks of 51 at 1.4 eV and 8.0 at 5.0 eV. For light polarised along c, the ε₂ of the transitions between bands is already over 1 at 0.3 eV, the lowest energy that is looked at, so no onset is given. A clear window, in which it stays under 1 just above the plasmon, is looked for only where the plasmon lies under 5 eV.", "At 633 nm, depending on the polarisation, it reflects 60% across c and 66% along c, a contrast of 6 points.", "Between 0.5 and 5 eV, a small sphere of it in water absorbs with its most prominent peak at 4.49 eV, where its cross-section for each volume is 78 μm² per μm³ and ε is −1.9 + 5.3i for the polarisation that absorbs most. The sphere's plasmon needs ε₁ near −3.5 and a small ε₂.", "From 3.50 eV to 3.88 eV, ε₁ is negative for one polarisation and positive for another, and that is the widest of several such stretches. But to count as hyperbolic it has to be larger in size than ε₂ in both, and no such range is 0.05 eV wide. Within that stretch it comes nearest at 3.72 eV, where ε is 1.2 + 11i across c and −1.2 + 10i along c."]}, "run_times": {"this_property": ["r²SCAN single point with independent-particle optics (5 atoms, 768 k-points, 384-point k-mesh for the optics, 84 bands, k·p interpolation between the k-points): 47 s on 4 vCPUs (AMD EPYC)."]}}